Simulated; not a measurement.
{"formula": "MoO3", "space_group": "Pnma", "property": "the optical frequencies, with the atoms that move in each", "method": {"name": "lattice dynamics at Γ, starting from the crystal as relaxed in HSEsol", "program": "our DFT code", "run_in": "HSEsol", "as_run": ["Our DFT code calculated the vibrations at Γ by perturbation theory in HSEsol, for the relaxed crystal. The force constants come from a coarser k-mesh than usual, and are corrected by the change that r²SCAN shows between the two."], "in_general": "The harmonic frequencies at the zone centre of the primitive cell are calculated in the ground state's own method and magnetic order, for a metal or an insulator. They leave out the longitudinal shift, anharmonicity and the rest of the zone, so they can't show that a crystal is stable. Against 15 or more crystals' measurements, r²SCAN's and HSE06's highest frequency was typically 2 or 3% off, more if soft. Our DFT code gives the force constants, or VASP the forces on displaced atoms, from which our own scripts take them. The scripts impose the crystal's symmetry and the acoustic sum rule, and find the modes."}, "notes": ["Our DFT code calculated the vibrations at Γ by perturbation theory in HSEsol, for the relaxed crystal. The force constants come from a coarser k-mesh than usual, and are corrected by the change that r²SCAN shows between the two."], "caution": "Some of these results are doubtful; see the notes after them.", "values": {"lowest_optical_vibration_at_Γ_in_cm⁻¹": 15, "highest_vibration_at_Γ_without_the_longitudinal_shift_in_cm⁻¹": 1111}, "structure": {"cell": {"a": 15.383, "b": 3.648, "c": 3.856}, "sites": [["Mo", "4c", 0.0935, 0.25, 0.0734], ["O", "4c", 0.0796, 0.25, 0.5189], ["O", "4c", 0.2, 0.25, 0.0318], ["O", "4c", 0.4411, 0.25, 0.4987]], "relaxed_in": "HSEsol", "starting_structure": "a measured one from the Crystallography Open Database"}, "notes_on_the_results": {"notes": ["Optical vibrations at Γ in cm⁻¹, each with the element that has the largest share of its kinetic energy: 15 (67% Mo), 28 (68% Mo), 29 (68% Mo), 78 (71% Mo), 84 (73% Mo), 111 (72% Mo), 117 (78% Mo), 142 (70% Mo), 142 (70% Mo), 188 (100% O), 203 (91% O), 204 (100% O), 219 (96% O), 231 (96% O), 240 (98% O), 246 (98% O), 256 (98% O), 270 (71% O), 275 (73% O), 285 (83% O), 288 (83% O), 346 (86% O), 347 (87% O), 348 (85% O), 348 (84% O), 366 (93% O), 369 (92% O), 371 (93% O), 373 (91% O), 459 (81% O), 481 (90% O), 482 (90% O), 505 (84% O), 560 (96% O), 560 (96% O), 667 (98% O), 667 (98% O), 794 (90% O), 802 (90% O), 803 (90% O), 804 (91% O), 1059 (88% O), 1108 (85% O), 1110 (85% O), 1111 (85% O). In a polar crystal these are the transverse frequencies.", "The lowest frequency is too near zero to tell whether the crystal would distort, since for such a vibration a real one under 20 cm⁻¹ can't be told from an imaginary one.", "Each element's frequency in cm⁻¹, if one of its atoms moved in every primitive cell, all in step, with the other atoms held, as a root mean square over sites and directions: Mo 336 and O 535. That leaves out the forces between an atom and its own copies, the nearest 3.6 Å away, so an atom that moved alone could be far faster. The root mean square of all the frequencies at Γ, with the three acoustic ones as zero, is 493 cm⁻¹."], "on_the_method": {"caveats": ["The lowest frequency is too near zero to tell whether the crystal would distort, since for such a vibration a real one under 20 cm⁻¹ can't be told from an imaginary one."]}}, "run_times": {"this_calculation": ["Our DFT code, HSEsol DFPT Γ-point phonons with their ground state (16 atoms, 30 k-points): 11 min on 16 vCPUs (AMD EPYC).", "Our DFT code, r²SCAN DFPT Γ-point phonons with their ground state, 2 runs (16 atoms): 63 s (30 k-points) and 1.7 min (50 k-points) on 16 vCPUs (AMD EPYC).", "Together these used 3.7 vCPU-hours."]}}